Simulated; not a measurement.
{"formula": "FrAgGeF6", "space_group": "P312", "property": "refractive index and optical absorption", "method": {"name": "r²SCAN by independent particles, moved to HSE06's gap, without excitons, local fields, phonons or spin–orbit coupling", "program": "dft", "known_error": "In our tests on 54 crystals with direct gaps over 1.2 eV, it missed the refractive index measured below the gap by 3% on average, while Abbe numbers were about a quarter too high, and absorption near the edge was often only half the measured."}, "notes": ["The onsets rest on HSE06's gap, which is too narrow in such halides, and leave out excitons, which lower a real edge and so take back part of that error. In our tests on five, that gap lay from 1.5 eV under the measured edge of absorption to 0.3 above it.", "The remaining notes are on the crystal's structure and ground state.", "Nearly all the compounds of Fr from which the hull is built are copies of like elements' compounds, so a missing competing phase is likelier than usual.", "r²SCAN puts Cu's and Ag's filled d levels too high, so such a compound's gap is typically 1 to 2 eV too narrow, and can close.", "With spin–orbit coupling a gap in r²SCAN is usually too narrow, so it needn't be nearer the real one than the gap without."], "caution": "Some of these results are doubtful; see the notes after them.", "values": {"refractive_index_at_long_wavelengths": 1.43, "electronic_permittivity": 2.06, "refractive_index_at_589_nm": 1.44, "birefringence_at_long_wavelengths": 0.004, "birefringence_at_589_nm": 0.005, "abbe_number": 80, "onset_of_direct_absorption_at_1_per_μm_eV": 7.46, "onset_above_band_gap_eV": 2.5, "onset_of_direct_absorption_at_10_per_μm_eV": 8.3, "direct_absorption_at_589_nm_per_μm": 0, "efficiency_of_an_ideal_solar_cell_0.5_μm_thick_by_direct_absorption_percent": 0.0}, "structure": {"cell": {"a": 5.91, "c": 6.176}, "sites": [["Fr", "1a", 0, 0, 0], ["Ag", "1d", "1/3", "2/3", 0.5], ["Ge", "1f", "2/3", "1/3", 0.5], ["F", "6l", 0.4207, 0.0795, 0.6687]], "relaxed_in": "r²SCAN", "starting_structure": "a guess, made by putting other elements into another crystal's structure, with its cell estimated from like compounds, by learned potentials and a fit to DFT's volumes"}, "ground_state": {"method": "r²SCAN", "program": "dft", "energy_above_hull_meV_per_atom": 23, "magnetic_order": "none"}, "notes_on_the_results": {"notes": ["Every transition is moved up by 1.48 eV, which makes the least direct gap 4.97 eV, as in HSE06. That is also its band gap.", "The transition across r²SCAN's least direct gap, at Γ, is weak: its Kane energy 2|p|²/m is 0.01 eV, as a mean over polarisations (0.02 across c and 0.00 along c). That is summed over the 2 transitions within about 0.03 eV of the lowest. The first transition at that point whose mean Kane energy is 1 eV or more lies 3.04 eV higher.", "Direct absorption that is under 1 per μm, but can still matter in a thick piece, begins at the least direct gap of 4.97 eV.", "Some polarisation reaches 1 per μm at 6.56 eV, but from 6.74 to 7.46 eV none does, and only at 7.47 eV do they all. By axis, it is first reached at 6.56 eV across c and 7.46 eV along c. In between, the strongest absorption falls back to 0.25 per μm, at 7.02 eV.", "Up to 12 eV, the mean ε₂, smoothed by 0.1 eV, has peaks of 1.1 at 9.2 eV and 1.4 at 10.9 eV.", "Spin–orbit coupling, which is left out, narrows the least direct gap by 0.13 eV, and may move the onsets by as much.", "A weaker band lies below the main absorption, and the onset at 1 per μm may be either's."]}, "run_times": {"this_property": ["HSE06 single point with band energies (9 atoms, 48 k-points, bands at 2 k-points): 17 s on 16 vCPUs (Intel Xeon).", "r²SCAN single point with independent-particle optics, 2 runs (9 atoms, 5×5×5 k-mesh): 14 s (1 k-point for the optics, 18 empty bands) and 2.8 min (37 empty bands, k·p interpolation between the k-points) on 4 vCPUs (AMD EPYC).", "Together these used 17 vCPU-minutes."]}}